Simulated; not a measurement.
{"formula": "CuMg2WO6", "space_group": "P1", "property": "magnetic ordering temperature, exchange couplings and magnons", "method": {"name": "r²SCAN+U (U = 3 eV on Cu and 3 eV on W) fit to collinear orders' energies, with a classical Monte Carlo", "program": "The DFT code and UppASD 6.0.2", "known_error": "Our tests had too few crystals with such spins to give its error."}, "notes": ["The couplings are from the energies of collinear orders, with the relaxed crystal held. 38 runs were made, in cells of up to 40 atoms. The k-meshes have 24 to 60 points.", "The magnons are from linear spin-wave theory without anisotropy.", "Without a U, this fit gave KCuF₃ five times its measured temperature, so with spins on Cu its temperatures may be far too high.", "The Curie–Weiss temperature is much rougher than an ordering temperature, and can have the wrong sign where couplings compete.", "A coupling's neighbours are the number of such pairs that an atom of its first site has, on average.", "With the same couplings, quantum spins S would have mean-field and Curie–Weiss temperatures (S + 1)/S times as large as these classical ones.", "With a U the couplings and magnons may still be too strong. Classical spins order too low, which can hide that in the temperature.", "The values leave out spin–orbit coupling.", "The remaining notes are on the crystal's structure and ground state.", "In our tests on ten oxides and oxychlorides of divalent Cu, the gap in r²SCAN with a U missed measured ones by 0.4 eV on average, and was from 1.0 too narrow to 0.4 too wide.", "r²SCAN+U can choose the wrong magnetic order, or give one to a crystal that really has none."], "caution": "Some of these results are doubtful; see the notes after them.", "structure": {"cell": {"a": 5.061, "b": 5.191, "c": 5.613, "alpha": 62.35, "beta": 63.06, "gamma": 61.46}, "sites": [["Cu", "1a", 0, 0, 0], ["Mg", "1a", 0.238, 0.238, 0.2512], ["Mg", "1a", 0.7336, 0.7485, 0.7465], ["W", "1a", 0.5306, 0.5416, 0.3584], ["O", "1a", 0.161, 0.811, 0.5113], ["O", "1a", 0.3425, 0.6289, 0.0563], ["O", "1a", 0.4539, 0.1746, 0.5347], ["O", "1a", 0.6319, 0.935, 0.0615], ["O", "1a", 0.7983, 0.4771, 0.527], ["O", "1a", 0.9107, 0.3664, 0.0629]], "relaxed_in": "r²SCAN+U (U = 3 eV on Cu and 3 eV on W)", "starting_structure": "a calculated one from the Materials Project"}, "values": {"neel_temperature_K": 7.2, "mean_field_temperature_K": 13, "curie_weiss_temperature_K": -0.093, "model_keeps_the_order": true, "magnon_bandwidth_meV": 10, "fastest_magnon_speed_km_per_s": 3.6, "slowest_magnon_speed_km_per_s": 0.35, "mean_spins_with_what_they_induce_μB": {"Cu": 1.0}, "chief_couplings": [{"pair": "Cu–Cu", "distance_Å": 5.06, "neighbours": 2, "spins": "parallel", "J_meV": 0.76}, {"pair": "Cu–Cu", "distance_Å": 5.19, "neighbours": 2, "spins": "opposed", "J_meV": 0.18}, {"pair": "Cu–Cu", "distance_Å": 5.24, "neighbours": 2, "spins": "opposed", "J_meV": -1.0}, {"pair": "Cu–Cu", "distance_Å": 5.61, "neighbours": 2, "spins": "opposed", "J_meV": 0.07}, {"pair": "Cu–Cu", "distance_Å": 5.61, "neighbours": 2, "spins": "parallel", "J_meV": 0.06}, {"pair": "Cu–Cu", "distance_Å": 5.61, "neighbours": 2, "spins": "parallel", "J_meV": 0.04}, {"pair": "Cu–Cu", "distance_Å": 8.81, "neighbours": 2, "spins": "opposed", "J_meV": -0.06}, {"pair": "Cu–Cu", "distance_Å": 8.9, "neighbours": 2, "spins": "opposed", "J_meV": -0.05}]}, "ground_state": {"method": "r²SCAN+U", "program": "dft", "energy_above_hull_meV_per_atom": 87, "magnetic_order": "antiferromagnetic"}, "notes_on_the_results": {"notes": ["They are fitted to E = −Σ J e·e over pairs of unit vectors, so a positive J favours parallel spins. There are 16 couplings, out to 9.2 Å, which take in those of longer bonds. Of the couplings, 8 are too small to tell from none, and taken as none. The fit misses the energies by 0.02 meV per spin, where those energies span 3.7 meV per spin. With only 7 of the couplings it misses by 0.06, so the others may be standing in for something else, and the results are rough.", "All of one atom's couplings add up to: Cu +3.45 meV. In such a sum each counts as positive where it favours this order. In the model, parallel spins lie 1.7 meV per spin above this order, with the structure held.", "In the model this order is stable against every small turn, so no spiral, canting or other order lies lower.", "In one direction its order has next to no stiffness, since its layers or chains are hardly coupled or since couplings cancel, and a lone layer or chain of such spins never quite orders. So the Monte Carlo's figure is only an estimate: the temperature at which the order spreads across the finite sample that was simulated, or across one of its layers. Whether and where the real crystal orders would depend on its anisotropy and on quantum fluctuations, which are left out."]}, "run_times": {"this_property": ["r²SCAN+U single point, 38 runs (spin-polarised): from 14 s (20 atoms, 48 k-points) to 86 s (40 atoms, 3×3×3 k-mesh) on 16 vCPUs, summing to 22 min.", "UppASD, classical Heisenberg Monte Carlo temperature scan with the model's ground state and spin waves (2 spins and 16 couplings per cell, supercells of some thousands of spins): 27 s on 16 vCPUs (Intel Xeon).", "Together these used 5.9 vCPU-hours."]}}